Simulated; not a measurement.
{"formula": "BaSiO3", "space_group": "R-3m", "property": "band gap", "method": {"name": "HSE06, without phonons or spin–orbit coupling, but for the values that name the coupling", "program": "dft"}, "notes": ["Coordinates of k are in the reciprocal axes of the conventional cell.", "The remaining notes are on the crystal's structure and ground state.", "A real form can lie above another if it is made at high pressure or temperature. DFT can also misrank two forms, as r²SCAN puts rutile above anatase, and hcp Co above bcc."], "structure": {"cell": {"a": 5.552, "c": 19.966}, "sites": [["Ba", "3a", 0, 0, 0], ["Ba", "6c", 0, 0, 0.2135], ["Si", "3b", 0, 0, 0.5], ["Si", "6c", 0, 0, 0.3805], ["O", "9e", 0.5, 0, 0], ["O", "18h", 0.1413, 0.8587, 0.5583]], "relaxed_in": "r²SCAN", "starting_structure": "a calculated one from the Materials Project"}, "values": {"band_gap_eV": 5.32, "gap_type": "indirect", "valence_top_at": "zone-boundary point k = (0, 0, 1.5)", "conduction_bottom_at": "Γ", "least_direct_gap_eV": 5.59, "least_direct_gap_at": "Γ", "band_gap_with_spin_orbit_eV": 5.32}, "ground_state": {"method": "r²SCAN", "program": "dft", "energy_above_hull_meV_per_atom": 256, "band_gap_eV": 4.33, "magnetic_order": "none"}, "notes_on_the_results": {"notes": ["Spin–orbit coupling doesn't change the gap in r²SCAN on this structure, and so is taken not to change HSE06's.", "The remaining notes are on the crystal's structure and ground state.", "The crystal lies 256 meV per atom above another structure of this formula, one from the Materials Project in space group C2/c."], "on_the_method": {"known_error": "In our tests on crystals other than halides to which it gave 4 to 6 eV, HSE06 missed 14 measured band gaps by 0.4 eV on average, nearly always too narrow, and 28 edges of absorption by as much, either way."}}, "run_times": {"this_property": ["HSE06 single point with band energies (15 atoms, 36 k-points, bands at 1 k-point): 22 s on 16 vCPUs (Intel Xeon).", "r²SCAN+SOC single point with band energies (15 atoms, 4×4×4 k-mesh, with a search for the band edges): 80 s on 16 vCPUs (Intel Xeon).", "Together these used 27 vCPU-minutes.", "Of these, the runs added for a study of the band edges with spin–orbit coupling used 21 vCPU-minutes."]}}